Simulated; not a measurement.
{"series": "Core levels after a step on several surfaces: first WCl₅ binds at X–H and loses Cl as HCl; and in this step H₂O replaces the grafted group's Cl with OH, releasing HCl", "what_changes": "the surface", "about": "These values are gathered from the members' own records, and the series may have further members that aren't given here. A pair of members is compared in the methods that have both. The methods disagree on it if two put it in opposite orders, each by more than any stated margin, and it's otherwise too close to tell if one is within that margin. Signs are counted likewise. A percentage is null where the mean size is within the margin. Agreement between methods doesn't show that they're right.", "quantities": [{"quantity": "W 4f7/2 binding energy from the clean face's vacuum level, in eV", "methods_and_checks": ["Plane-wave PAW DFT in VASP 6.6.1, as the difference of total energies with and without a core hole, corrected on a surface for the hole's periodic images. Each functional takes the same structure, which r²SCAN+rVV10 in our DFT code relaxed, mostly from a learned potential's proposal. Each element's binding energies are tied to one measured line, so the functionals' agreement on their size shows little, and it's their changes between members that test them. The runs have a frozen core, and on our test molecules r²SCAN's 2p shifts of Al, Si, P and S were on average 6 to 7% larger than all-electron PySCF's, by up to 0.6 eV, and some metals' were off by as large a share or more. A small shift whose initial- and final-state parts nearly cancel can be off by a larger one. A member with unlike atoms of an element gives the sort that its note names. Unless the quantity names an element, that atom can be of another element from one member to the next, as the one that binds comes first. Outside metals each face has its own zero, its vacuum level, so a change of binding energy between faces includes that of their potentials, and spectra wouldn't show it as it stands. Members can differ in their site and coverage, and their own records have the known errors."], "members": [{"member": "hydroxylated α-Al₂O₃(0001), with 15.3 bridging OH per nm²", "note": "4f7/2 of W in Cl3HOW, bonded to O and 3 Cl, and to 3 O of the surface; its own record has a doubt; its sort is unchecked against measurements", "r²SCAN": 38.81, "HSE06": 39.09, "PBEsol": 38.37}, {"member": "α-cristobalite SiO₂(101) with 4.9 single silanols per nm²", "note": "4f7/2 of W in Cl3HOW, bonded to O and 3 Cl, and to 2 O of the surface; its own record has a doubt; its sort is unchecked against measurements", "r²SCAN": 41.19, "HSE06": 41.5, "PBEsol": 40.68}], "agreement": {"margin": 0.1, "all methods": {"on_each_member's_sign": {"agree": 2, "disagree": 0}, "on_each_pair's_order": {"agree": 1, "disagree": 0}}, "HSE06 against r²SCAN": {"on_each_member's_sign": {"agree": 2, "disagree": 0}, "on_each_pair's_order": {"agree": 1, "disagree": 0}, "mean_difference": 0.295, "mean_absolute_difference_as_percent_of_the_mean_size": 0.7, "mean_absolute_difference_in_changes_between_members_as_percent_of_their_mean_size": 1.3}, "PBEsol against r²SCAN": {"on_each_member's_sign": {"agree": 2, "disagree": 0}, "on_each_pair's_order": {"agree": 1, "disagree": 0}, "mean_difference": -0.475, "mean_absolute_difference_as_percent_of_the_mean_size": 1.2, "mean_absolute_difference_in_changes_between_members_as_percent_of_their_mean_size": 2.9}}}, {"quantity": "Cl 2p3/2 binding energy from the clean face's vacuum level, in eV", "methods_and_checks": ["Plane-wave PAW DFT in VASP 6.6.1, as the difference of total energies with and without a core hole, corrected on a surface for the hole's periodic images. Each functional takes the same structure, which r²SCAN+rVV10 in our DFT code relaxed, mostly from a learned potential's proposal. Each element's binding energies are tied to one measured line, so the functionals' agreement on their size shows little, and it's their changes between members that test them. The runs have a frozen core, and on our test molecules r²SCAN's 2p shifts of Al, Si, P and S were on average 6 to 7% larger than all-electron PySCF's, by up to 0.6 eV, and some metals' were off by as large a share or more. A small shift whose initial- and final-state parts nearly cancel can be off by a larger one. A member with unlike atoms of an element gives the sort that its note names. Unless the quantity names an element, that atom can be of another element from one member to the next, as the one that binds comes first. Outside metals each face has its own zero, its vacuum level, so a change of binding energy between faces includes that of their potentials, and spectra wouldn't show it as it stands. Members can differ in their site and coverage, and their own records have the known errors."], "members": [{"member": "hydroxylated α-Al₂O₃(0001), with 15.3 bridging OH per nm²", "note": "2p3/2 of Cl in Cl3HOW, bonded to W; its sort is unchecked against measurements", "r²SCAN": 202.14, "HSE06": 202.17, "PBEsol": 202.2}, {"member": "α-cristobalite SiO₂(101) with 4.9 single silanols per nm²", "note": "2p3/2 of Cl in Cl3HOW, bonded to W; the mean of 1 at 204.38 and 2 at 204.82 in r²SCAN; its sort is unchecked against measurements", "r²SCAN": 204.67, "HSE06": 204.72, "PBEsol": 204.67}], "agreement": {"margin": 0.1, "all methods": {"on_each_member's_sign": {"agree": 2, "disagree": 0}, "on_each_pair's_order": {"agree": 1, "disagree": 0}}, "HSE06 against r²SCAN": {"on_each_member's_sign": {"agree": 2, "disagree": 0}, "on_each_pair's_order": {"agree": 1, "disagree": 0}, "mean_difference": 0.04, "mean_absolute_difference_as_percent_of_the_mean_size": 0.0, "mean_absolute_difference_in_changes_between_members_as_percent_of_their_mean_size": 0.8}, "PBEsol against r²SCAN": {"on_each_member's_sign": {"agree": 2, "disagree": 0}, "on_each_pair's_order": {"agree": 1, "disagree": 0}, "mean_difference": 0.03, "mean_absolute_difference_as_percent_of_the_mean_size": 0.0, "mean_absolute_difference_in_changes_between_members_as_percent_of_their_mean_size": 2.4}}}, {"quantity": "O 1s binding energy from the clean face's vacuum level, in eV", "methods_and_checks": ["Plane-wave PAW DFT in VASP 6.6.1, as the difference of total energies with and without a core hole, corrected on a surface for the hole's periodic images. Each functional takes the same structure, which r²SCAN+rVV10 in our DFT code relaxed, mostly from a learned potential's proposal. Each element's binding energies are tied to one measured line, so the functionals' agreement on their size shows little, and it's their changes between members that test them. The runs have a frozen core, and on our test molecules r²SCAN's 2p shifts of Al, Si, P and S were on average 6 to 7% larger than all-electron PySCF's, by up to 0.6 eV, and some metals' were off by as large a share or more. A small shift whose initial- and final-state parts nearly cancel can be off by a larger one. A member with unlike atoms of an element gives the sort that its note names. Unless the quantity names an element, that atom can be of another element from one member to the next, as the one that binds comes first. Outside metals each face has its own zero, its vacuum level, so a change of binding energy between faces includes that of their potentials, and spectra wouldn't show it as it stands. Members can differ in their site and coverage, and their own records have the known errors."], "members": [{"member": "hydroxylated α-Al₂O₃(0001), with 15.3 bridging OH per nm²", "note": "1s of O in Cl3HOW, bonded to H and W; its sort is unchecked against measurements", "r²SCAN": 535.52, "HSE06": 535.52, "PBEsol": 535.56}, {"member": "α-cristobalite SiO₂(101) with 4.9 single silanols per nm²", "note": "1s of O in Cl3HOW, bonded to H and W; its own record has a doubt; its sort is unchecked against measurements. Its energy was slow to settle, probably as electrons drifted into a level that the hole pulls down, so every functional's value may include some or all of that transfer.", "HSE06": 538.05, "PBEsol": 538.02}]}, {"quantity": "shift from the substrate's own line, of a surface atom that the species has changed, in eV", "methods_and_checks": ["Plane-wave PAW DFT in VASP 6.6.1, as the difference of total energies with and without a core hole, corrected on a surface for the hole's periodic images. Each functional takes the same structure, which r²SCAN+rVV10 in our DFT code relaxed, mostly from a learned potential's proposal. Each element's binding energies are tied to one measured line, so the functionals' agreement on their size shows little, and it's their changes between members that test them. The runs have a frozen core, and on our test molecules r²SCAN's 2p shifts of Al, Si, P and S were on average 6 to 7% larger than all-electron PySCF's, by up to 0.6 eV, and some metals' were off by as large a share or more. A small shift whose initial- and final-state parts nearly cancel can be off by a larger one. A member with unlike atoms of an element gives the sort that its note names. Unless the quantity names an element, that atom can be of another element from one member to the next, as the one that binds comes first. Outside metals each face has its own zero, its vacuum level, so a change of binding energy between faces includes that of their potentials, and spectra wouldn't show it as it stands. Members can differ in their site and coverage, and their own records have the known errors."], "members": [{"member": "hydroxylated α-Al₂O₃(0001), with 15.3 bridging OH per nm²", "note": "1s of surface O bonded to 2 Al, and to W of the species; its sort is unchecked against measurements", "r²SCAN": 0.28, "HSE06": 0.33, "PBEsol": 0.29}, {"member": "α-cristobalite SiO₂(101) with 4.9 single silanols per nm²", "note": "1s of surface O bonded to Si, and to W of the species; its sort is unchecked against measurements", "r²SCAN": -0.32, "HSE06": -0.29, "PBEsol": -0.27}], "agreement": {"margin": 0.1, "all methods": {"on_each_member's_sign": {"agree": 2, "disagree": 0}, "on_each_pair's_order": {"agree": 1, "disagree": 0}}, "HSE06 against r²SCAN": {"on_each_member's_sign": {"agree": 2, "disagree": 0}, "on_each_pair's_order": {"agree": 1, "disagree": 0}, "mean_difference": 0.04, "mean_absolute_difference_as_percent_of_the_mean_size": 13.3, "mean_absolute_difference_in_changes_between_members_as_percent_of_their_mean_size": 3.3}, "PBEsol against r²SCAN": {"on_each_member's_sign": {"agree": 2, "disagree": 0}, "on_each_pair's_order": {"agree": 1, "disagree": 0}, "mean_difference": 0.03, "mean_absolute_difference_as_percent_of_the_mean_size": 10.0, "mean_absolute_difference_in_changes_between_members_as_percent_of_their_mean_size": 6.7}}}]}